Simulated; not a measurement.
{"formula": "NiRhPt", "space_group": "Cmcm", "property": "magnetic ground state among collinear orders", "method": {"name": "r²SCAN", "program": "dft", "known_error": "On metals of V to Ni other than oxides and halides in our tests, it told rightly whether a magnet has a net moment or is an antiferromagnet in 82 of 96, made strong magnets' net moments 14% too large on average, and gave moments to 13 of 22 that have no magnetic order. Its competing phases and elements may have used any of our builds. Put on one zero, their energies agreed within 0.13 meV per atom in nine of ten, but about one magnetic run in fifty ended in another state."}, "notes": ["The moments are spins alone, and a site's is that within a sphere whose radius is about 0.4 of its atom's shortest bond.", "The values with spin–orbit coupling rest on a further run, with no atom moved and the spins started along c. All the others leave it out.", "Moments that are too large can reverse the polarisation's sign, as they do in iron.", "In our tests r²SCAN made most magnetic metals' net moments too large, a few by over half. A weak moment can be several times too large, and even a large one may not be real.", "The magnetic orders were compared without spin–orbit coupling, which is strong on Rh, and can change which is lowest."], "caution": "Some of these results are doubtful; see the notes after them.", "values": {"magnetic_order": "ferromagnetic", "kind_of_order_is_decided_in_this_method": true, "net_moment_μB_per_formula_unit": 2.21, "magnetisation_T": 0.64, "site_moments_μB": {"Ni": 1.05, "Rh": 0.86, "Pt": 0.4}, "spin_polarisation_at_fermi_level_percent": -42, "with_spin_orbit": {"sizes_of_spin_moments_μB": {"Ni": 1.02, "Rh": 0.79, "Pt": 0.36}, "net_spin_moment_μB_per_formula_unit": 2.08}, "without_it_on_the_same_k_points": {"sizes_of_spin_moments_μB": {"Ni": 1.05, "Rh": 0.85, "Pt": 0.4}, "net_spin_moment_μB_per_formula_unit": 2.19}, "list_of_orders": [{"order": "parallel spins", "energy_meV_per_magnetic_atom": 0}, {"order": "spins opposed in none of the Ni–Rh pairs at 2.58 Å, none at 2.60 Å, none of the Ni–Ni pairs at 2.70 Å and all of the Rh–Rh pairs at 2.77 Å (0.5 μB on Rh and 0.2 μB on Pt)", "energy_meV_per_magnetic_atom": 7.7}, {"order": "spins opposed in none of the Ni–Rh pairs at 2.58 Å, half at 2.60 Å, half of the Ni–Ni pairs at 2.70 Å and half of the Rh–Rh pairs at 2.77 Å (0.2 μB on Rh and no moment on Pt)", "energy_meV_per_magnetic_atom": 37}]}, "structure": {"cell": {"a": 3.818, "b": 11.048, "c": 3.813}, "sites": [["Ni", "4c", 0, 0.2485, 0.25], ["Rh", "4c", 0, 0.591, 0.25], ["Pt", "4c", 0, 0.9085, 0.25]], "relaxed_in": "r²SCAN", "starting_structure": "a calculated one from the Alexandria database"}, "ground_state": {"method": "r²SCAN", "program": "dft", "energy_above_hull_meV_per_atom": 39}, "notes_on_the_results": {"notes": ["By their coarse meshes of k-points, the list's energies can be several meV off.", "The polarisation is averaged over about 0.1 eV, and is negative since it favours the minority spin.", "This is the lowest state found from 33 collinear starts. The list's distances and energies, per Ni or Rh atom, are from rougher runs with fewer k-points, on the structure relaxed from parallel spins. With the two compared states relaxed and with the full k-points, the best other state lies 5.2 meV per Ni or Rh atom higher. The list leaves out further states, from +41 up."]}}